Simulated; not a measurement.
{"formula": "Sr2Ag", "space_group": "C2/m", "property": "orbital make-up of the electronic states", "method": {"name": "r²SCAN, with Löwdin's projections of the states", "program": "our DFT code", "known_error": "In our tests on 61 crystals, our DFT code and VASP agreed within 0.05 eV on a centre and 1 point on a share nine times in ten, but another choice of orbitals often changes a share by 10 to 60% of itself, and typically moves a centre by 0.1 eV, or by 0.3 for an early metal's d and 0.7 for a metal's p."}, "notes": ["Our DFT code projects the states on free atoms' orbitals, made orthogonal by Löwdin's method, and our own script averages over energy, so counts and shares are approximate.", "A shell's centre is the mean energy of the middle 80% of its filled states, over all its element's atoms, and its marks are the means around their 10% and 90% points. Its count includes its share of the bonds, so a formally empty shell has one too.", "Energies are from the Fermi level, and states are counted down to −12 eV. A shell may have gaps between its marks, so its centre is a mean and needn't be a level. Weight in a distant band can pull a mark far out, and the centre too.", "Densities of states are of both spins, and are converged to about 5%, except beside narrow peaks and in dips. Those at the Fermi level are averaged over about 0.1 eV, so beside a steep edge they take in its tail.", "The rest of the states lies in shells that aren't named, such as most elements' outer s, or in no orbital, as between the atoms. Most metals' empty p shells aren't projected on, so their neighbours' counts and shares take in part of that weight.", "The empty d shell of Sr is projected on for the shares, and not for the counts.", "The d shell of Sr is wide enough to take in part of the neighbours' states, so its weight at the Fermi level can be too high."], "structure": {"cell": {"a": 15.542, "b": 4.289, "c": 7.96, "beta": 113.29}, "sites": [["Sr", "4i", 0.0207, 0, 0.2611], ["Sr", "4i", 0.2779, 0, 0.2459], ["Ag", "4i", 0.3961, 0, 0.9536]], "relaxed_in": "r²SCAN", "starting_structure": "a calculated one from the Alexandria database"}, "values": {"filled_shells": {"Ag 4d": {"electrons_per_atom": 9.9, "centre_eV": -5.06, "lower_mark_eV": -5.4, "upper_mark_eV": -4.8}}, "states_at_the_fermi_level_per_eV_per_atom": 0.79, "mean_states_per_eV_per_atom_in_ranges_from_the_fermi_level": {"−1.5 to 0 eV": 0.55, "−0.3 to 0 eV": 0.78, "0 to 0.3 eV": 0.87, "0 to 1.5 eV": 1.05}, "shares_at_the_fermi_level_percent": {"Sr 4d": 68, "Ag 4d": 1, "the rest": 31}, "states_at_the_fermi_level_per_eV_per_atom_of_its_element": {"Sr 4d": 0.81, "Ag 4d": 0.026}}, "ground_state": {"method": "r²SCAN", "program": "our DFT code", "energy_above_hull_meV_per_atom": 26, "magnetic_order": "none"}, "notes_on_the_results": {"notes": ["Within 1.5 eV of the Fermi level the density of states, per eV and atom and averaged over about 0.1 eV, is highest (1.44) at +0.80 eV. Within 1.5 eV of the Fermi level it is lowest (0.33) at −1.00 eV.", "The remaining notes are on the crystal's structure and ground state.", "Another structure of this formula, one from Alexandria in space group C2/m too but with its atoms arranged differently, lies 18 meV per atom below the crystal."]}, "run_times": {"this_property": ["Our DFT code, r²SCAN single point with density of states, 2 runs (6 atoms, 405 k-points, 2,304-point k-mesh for the density of states): 78 to 79 s each on 16 vCPUs (Intel Xeon).", "Of these, the runs added for the analysis of the shells (methods run: r²SCAN) used 21 vCPU-minutes.", "Of these, the runs added for the analysis of the Fermi level (methods run: r²SCAN) used 21 vCPU-minutes.", "A calculation may also rest on runs that weren't added for it."]}}